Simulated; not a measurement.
{"formula": "MnNiP", "space_group": "Pnma", "property": "plasma frequency and Fermi velocity", "method": {"name": "r²SCAN", "program": "The DFT code and BoltzTraP2 26.3.1", "known_error": "In our tests on 28 metals, its plasma frequencies missed the measured ones by 13% in the median and were mostly too high, most of all in the magnets Fe and FeSn, at 1.7 and 2.6 times the measured."}, "notes": ["BoltzTraP2 interpolated the bands from 399 irreducible k-points. The sums over the Fermi surface are at 300 K, without spin–orbit coupling. The plasma frequency is Drude's, unscreened. All electrons are taken to have one mean free path λ, which isn't calculated. Correlations that make electrons heavier are left out.", "These are the figures of the magnetic order that is given, and can change much with that order.", "The remaining notes are on the crystal's structure and ground state.", "r²SCAN can give a metal moments that are too large, or that the real one lacks, and can choose the wrong order.", "r²SCAN's large moments on Mn made several metals' volumes over 5% too large in our tests."], "structure": {"cell": {"a": 5.87, "b": 3.585, "c": 6.794}, "sites": [["Mn", "4c", 0.0286, 0.25, 0.1718], ["Ni", "4c", 0.1458, 0.25, 0.5617], ["P", "4c", 0.2651, 0.25, 0.8737]], "relaxed_in": "r²SCAN", "starting_structure": "a calculated one from the Materials Project"}, "values": {"plasma_frequency_eV": 3.07, "rms_fermi_velocity_1e5_m_per_s": 3.25, "resistivity_times_mean_free_path_1e-16_ohm_m2": 17.7, "lowest_plasma_frequency_eV": 2.36, "highest_plasma_frequency_eV": 3.76, "resistivity_times_mean_free_path_along_best_axis_1e-16_ohm_m2": 11.8, "resistivity_times_mean_free_path_along_worst_axis_1e-16_ohm_m2": 29.1}, "ground_state": {"method": "r²SCAN", "program": "dft", "energy_above_hull_meV_per_atom": 0, "magnetic_order": "antiferromagnetic"}, "notes_on_the_results": {"notes": ["The plasma frequency is 3.76 eV along b, 2.93 along a and 2.36 along c, with a root mean square of 3.07.", "The resistivity times λ is 11.8 × 10⁻¹⁶ Ω m² along b, 19.7 along a and 29.1 along c, with a harmonic mean of 17.7."]}, "run_times": {"this_property": ["r²SCAN single point with band energies, 3 runs (12 atoms, 600 k-points, spin-polarised): from 28 s (bands at 320 k-points) to 43 s (bands at 399 k-points) on 16 vCPUs (AMD EPYC), summing to 1.7 min.", "BoltzTraP2, band interpolation and Boltzmann transport, 2 runs (12 atoms, 12 bands): 4 s (155 irreducible k-points) and 5 s (399 irreducible k-points) on 4 vCPUs (AMD EPYC).", "Together these used 28 vCPU-minutes."]}}